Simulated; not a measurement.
{"material": "amorphous InGaZnO₄", "defect": "interstitial Mg", "method": "These results are calculated by density functional theory, in the hybrid HSE06 unless a key names another functional. The film is modelled by 6 periodic cells, with no surface, which were chosen from 8 for a low energy and a wide gap. First the learned potential PET-MAD-S 1.6 quenched them from the melt at about 60 K/ps, with springs to keep hot anions from pairing. r²SCAN then aged each by keeping whichever of over 100 local disturbances lowered it, and r²SCAN+rVV10 relaxed it to zero stress. Plain r²SCAN then relaxed its atoms once more. Each site is a random hollow of a cell. The film only relaxes about the defect, and isn't melted or annealed with it, so an impurity that was there during growth may be bonded otherwise. The search can move the defect by a bond or more, and to another place at each charge. Our plane-wave PAW DFT code relaxed each charge at fixed volume and spin, first in r²SCAN (500 eV) from distorted starts and from the neighbouring charges' structures, and then in HSE06 (450 eV) from the best of those, at the k-point (¼, ¼, ¼), with Γ too for the band edges. Spin–orbit coupling and zero-point motion are left out. Charged cells have Kumagai and Oba's correction, and vertical levels that of Gake et al., both in our own code, with the film's dielectric constants from perturbation theory in r²SCAN, at Γ in one to three of its cells.", "known_error": "In our tests, mostly on vacancies, H and main-group guests in oxides and nitrides, a site's thermodynamic level in HSE06 moved by 0.05 eV in VASP at the same structures (root mean square), by 0.2 in a cell four times as large, and by 0.2 with 60% more starts, which moved a mean of six sites by 0.1. Most hardly moved, and a few by 1 eV or more. Those starts moved HSE06's vertical levels by 0.4 eV, and formation energies in both HSE06 and r²SCAN by 0.2, apart from two sites in Si₃N₄. Where we compared them, HSE06's gaps of such cells lay from about 1.5 eV under measured ones (SiO₂ and AlN) to about 1 over (Nb₂O₅), so whether a level near an edge is in a real film's gap isn't settled.", "check_against_measurements": "In HSE06, eleven vertical levels in amorphous oxides were 0.9 eV from measured absorption, photoemission and detrapping energies (root mean square), which misses our bar of 0.6, though an absorption also has the attraction that these leave out. The error in a change was 1.2 eV, against 2.1 for predicting none. HSE06's thermodynamic levels in two silicate glasses failed against redox potentials in melts: under 80% of pairs were in order, and changes were worse than predicting none. A melt compensates each charge and these cells don't, and the errors follow the defect's charge, by about 1 eV for each unit.", "definitions": "A level is the Fermi level at which two relaxed charges are equal in energy, whatever barrier lies between them. A vertical level keeps the atoms of its first charge, and has no attraction between electron and hole. Each method's edges are its own highest filled and lowest empty levels of the same cell with nothing added. They can be tail states, and they and the film's own traps can lie on the miscoordinated atoms that a fast quench leaves. U is the level at which a charge gains an electron less that at which it loses one. It is given only at sites where every carrier is on or beside the defect, and the spin on the Mg changes in both steps with no bond between anions made or broken, so its mean needn't be the difference of the mean levels. A carrier counts as spread if under about half of it lies in a sphere of 15 atoms' volume. So small a cell can't hold a shallow, hydrogen-like state. A state with no unpaired electron is spin-restricted. Each method has its own state of each charge, which is the lowest that it found, except that one with a spread carrier has to be 0.7 eV lower to count, and one with a carrier trapped elsewhere 0.5 eV. Charges that weren't tried can be lower, as the film itself can trap further carriers. A bond is any contact within 0.45 Å of the covalent radii's sum that no third atom bridges at over 80°. Formation energies have the Fermi level at the method's own valence edge, and exchange atoms with hcp Mg. They leave out what the glass itself gained, where undoing the defect shows a gain. If the Mg held all the change, its formal valence would be the charge. An atom's spin or share is that in its Voronoi cell.", "charges_tried": ["+2", "+1", "0"], "site": "3 of 6", "place_angstrom": [5.02, 7.08, 3.21], "the_host_cells_atoms_by_number_of_bonds_in_r2scan": {"Ga": {"4": 9, "5": 6}, "In": {"5": 5, "6": 10}, "O": {"3": 24, "4": 36}, "Zn": {"4": 10, "5": 5}}, "structure_before_relaxing_made_from_the_r2scan_host": {"lattice_angstrom": [[11.193, -0.262, -0.136], [-0.263, 10.803, -0.078], [-0.131, -0.079, 10.673]], "positions_angstrom": {"Ga1": [0.13, 7.38, 0.63], "Ga2": [2.57, 9.74, 6.59], "Ga3": [3.86, 1.04, 4.49], "Ga4": [5.54, 6.13, 0.78], "Ga5": [6.96, 1.76, 7.5], "Ga6": [9.32, 9.32, 11.38], "Ga7": [7.17, 3.53, 2.09], "Ga8": [4.3, 9.15, 3.38], "Ga9": [9.48, 0.46, 6.67], "Ga10": [1.56, 3.1, 3.45], "Ga11": [9.74, 8.74, 3.86], "Ga12": [3.21, 8.13, 0.65], "Ga13": [6.94, 7.1, 3.56], "Ga14": [5.36, 2.3, 10.32], "Ga15": [8.97, 8.47, 6.85], "In16": [2.09, 1.77, 6.79], "In17": [7.76, 2.2, 4.61], "In18": [4.68, 3.79, 7.03], "In19": [1.55, 6.71, 3.29], "In20": [4.29, 6.9, 5.77], "In21": [10.52, 3.91, 1.05], "In22": [4.56, 4.21, 3.6], "In23": [0.8, 10.43, 9.0], "In24": [10.08, 5.67, 8.34], "In25": [3.47, 1.12, 1.37], "In26": [7.38, 5.16, 6.05], "In27": [1.71, 4.87, 6.41], "In28": [4.36, 10.01, 8.98], "In29": [6.05, 9.75, 5.97], "In30": [10.47, 2.58, 8.89], "O31": [6.67, 5.79, 10.16], "O32": [5.87, 8.57, 9.52], "O33": [6.16, 5.68, 4.44], "O34": [0.9, 1.2, 2.87], "O35": [2.98, 0.22, 8.07], "O36": [9.38, 7.53, 10.98], "O37": [10.04, 7.03, 6.79], "O38": [8.85, 4.21, 4.88], "O39": [2.71, 8.86, 9.72], "O40": [5.22, -0.16, 4.45], "O41": [5.42, 5.82, 7.2], "O42": [2.51, 4.77, 2.8], "O43": [8.6, 4.72, 1.95], "O44": [3.66, 4.84, 5.39], "O45": [9.15, 9.92, 8.02], "O46": [8.77, 7.16, 3.83], "O47": [5.62, 4.69, 1.85], "O48": [3.22, 7.77, 4.12], "O49": [0.42, 6.83, 9.6], "O50": [-0.2, 3.56, 3.12], "O51": [3.35, 2.34, 3.22], "O52": [8.77, 1.85, 7.92], "O53": [-0.13, 6.12, 1.99], "O54": [9.45, 4.27, 9.84], "O55": [0.45, 5.91, 4.91], "O56": [8.03, 5.49, 7.95], "O57": [7.86, 10.2, 0.2], "O58": [9.86, 1.55, 5.19], "O59": [4.2, 8.91, 6.79], "O60": [9.37, 9.59, 5.44], "O61": [5.9, 2.95, 8.68], "O62": [3.92, 3.08, 0.32], "O63": [7.15, 2.77, 0.35], "O64": [11.04, 4.04, 7.35], "O65": [5.83, 8.32, 4.36], "O66": [7.58, 0.6, 5.98], "O67": [0.3, 1.29, 7.91], "O68": [6.65, 3.17, 6.26], "O69": [9.58, 9.92, 2.47], "O70": [3.78, 6.37, 0.36], "O71": [10.19, 1.86, 0.18], "O72": [6.25, 0.13, 8.1], "O73": [2.97, 10.47, 2.74], "O74": [1.63, 8.0, 1.54], "O75": [8.46, 1.89, 2.61], "O76": [1.28, 3.08, 5.32], "O77": [-0.26, 9.97, 10.75], "O78": [1.03, 9.05, 7.35], "O79": [1.89, 1.07, 10.51], "O80": [2.33, 6.77, 6.89], "O81": [4.07, 2.02, 6.03], "O82": [2.71, 3.54, 7.93], "O83": [0.37, 8.59, 4.12], "O84": [4.63, 8.82, 1.57], "O85": [7.16, 8.22, 7.02], "O86": [6.14, 2.79, 3.45], "O87": [6.78, 7.31, 1.72], "O88": [5.08, 0.62, 0.07], "O89": [1.14, 3.99, 0.0], "O90": [2.34, 0.1, 5.33], "Zn91": [9.83, 5.36, 3.58], "Zn92": [2.28, 2.82, 9.67], "Zn93": [7.39, 9.79, 8.87], "Zn94": [10.49, 3.36, 5.53], "Zn95": [0.44, 1.03, 1.0], "Zn96": [2.74, 4.76, 0.84], "Zn97": [8.29, 6.26, 0.84], "Zn98": [6.44, 6.92, 8.48], "Zn99": [6.34, 9.05, 0.74], "Zn100": [7.48, 4.16, 9.4], "Zn101": [1.2, 10.24, 3.52], "Zn102": [8.39, 1.27, 0.77], "Zn103": [10.22, 1.29, 3.25], "Zn104": [0.48, 7.66, 5.94], "Zn105": [1.86, 7.53, 8.55], "Mg106": [5.02, 7.08, 3.21]}}, "gap_in_hse06_ev": 2.7, "gap_in_r2scan_ev": 1.5, "levels": [{"charges": "+2/+1", "above_valence_edge_in_hse06_ev": null, "below_conduction_edge_in_hse06_ev": null, "notes_on_hse06": ["Here there is no value, as a carrier is spread over the cell at charge +1."]}, {"charges": "+1/0", "above_valence_edge_in_hse06_ev": null, "below_conduction_edge_in_hse06_ev": null, "notes_on_hse06": ["Here there is no value, as a carrier is spread over the cell at charge +1 and 0."]}], "states_in_hse06": [{"charge": "+2", "unpaired_electrons": 0, "lowest_of_the_charges_tried_at_fermi_levels": "throughout the gap", "formation_energy_in_r2scan_ev": -5.4, "correction_included_in_hse06_ev": 0.72, "bonds_of_the_added_Mg": "O at 1.95, O at 2.03, O at 2.09, O at 2.16, O at 2.18, O at 2.25 Å", "unpaired_electrons_tried_in_either_method": [0], "starts": {"HSE06": 1, "r²SCAN": 8}, "largest_force_ev_per_angstrom": 0.026, "relaxed_positions_of_atoms_that_moved_over_0.15_angstrom": {"Ga4": [4.75, 5.23, 0.19], "Ga7": [6.85, 3.94, 2.02], "Ga10": [1.33, 3.04, 3.44], "Ga11": [10.05, 8.48, 3.72], "Ga13": [7.54, 7.57, 4.03], "Ga15": [8.83, 8.34, 6.74], "In17": [7.59, 2.21, 4.5], "In21": [10.21, 3.8, 1.08], "In22": [4.23, 4.06, 3.53], "In23": [0.96, 10.47, 9.08], "In25": [3.51, 0.96, 1.43], "O31": [6.16, 5.64, 10.1], "O33": [6.7, 5.95, 4.37], "O38": [8.88, 3.91, 5.07], "O42": [2.31, 4.58, 2.75], "O45": [9.15, 9.84, 7.77], "O46": [9.32, 6.83, 3.44], "O47": [5.32, 5.13, 1.99], "O48": [3.48, 7.42, 3.86], "O50": [-0.41, 3.6, 3.17], "O51": [3.35, 2.16, 3.18], "O53": [0.13, 5.89, 1.64], "O58": [10.33, 1.08, 5.34], "O60": [8.64, 8.84, 4.93], "O62": [4.16, 3.46, 0.05], "O63": [7.04, 2.82, 0.53], "O67": [0.42, 1.36, 8.11], "O69": [9.93, 9.77, 2.46], "O70": [3.24, 6.25, 0.18], "O71": [10.0, 1.82, 0.26], "O73": [2.93, 10.19, 2.6], "O75": [8.42, 1.41, 2.84], "O79": [2.03, 1.16, 10.61], "O83": [0.62, 8.63, 4.3], "O84": [4.69, 8.41, 1.66], "O85": [7.04, 8.28, 7.13], "O86": [6.04, 3.02, 3.37], "O87": [7.14, 7.7, 2.17], "O89": [0.9, 3.71, -0.12], "Zn91": [9.99, 5.01, 3.86], "Zn94": [10.48, 2.99, 5.71], "Zn95": [0.44, 1.19, 0.92], "Zn96": [1.82, 5.06, 0.84], "Zn97": [8.55, 6.53, 1.55], "Zn99": [6.46, 8.81, 0.75], "Zn100": [7.44, 4.31, 9.47], "Zn102": [8.22, 1.24, 0.95], "Zn103": [10.15, 0.88, 3.39], "Mg106": [5.42, 6.87, 2.86]}}, {"charge": "+1", "unpaired_electrons": 1, "carriers": "some spread over the cell", "bonds_of_the_added_Mg": "O at 1.95, O at 2.03, O at 2.09, O at 2.17, O at 2.18, O at 2.23 Å", "atoms_with_most_spin": [{"atom": "In25", "spin": 0.04, "from_the_added_atom_angstrom": 5.6, "bonds": "O at 2.04, O at 2.04, O at 2.09, O at 2.14 Å"}], "other_minima": [{"uncorrected_energy_over_this_in_hse06_ev": 0.32, "unpaired_electrons": 1}], "unpaired_electrons_tried_in_either_method": [1], "starts": {"HSE06": 3, "r²SCAN": 18}, "largest_force_ev_per_angstrom": 0.011, "relaxed_positions_of_atoms_that_moved_over_0.15_angstrom": {"Ga4": [4.76, 5.24, 0.19], "Ga7": [6.85, 3.93, 2.02], "Ga9": [9.51, 0.53, 6.84], "Ga10": [1.34, 3.03, 3.44], "Ga11": [10.05, 8.47, 3.72], "Ga13": [7.54, 7.57, 4.02], "Ga15": [8.82, 8.34, 6.74], "In17": [7.59, 2.2, 4.5], "In21": [10.21, 3.79, 1.08], "In22": [4.23, 4.06, 3.54], "In23": [0.94, 10.46, 9.07], "In25": [3.51, 0.97, 1.43], "O31": [6.17, 5.64, 10.11], "O33": [6.69, 5.96, 4.38], "O38": [8.87, 3.91, 5.06], "O42": [2.31, 4.59, 2.74], "O45": [9.15, 9.82, 7.78], "O46": [9.32, 6.82, 3.43], "O47": [5.32, 5.13, 1.99], "O48": [3.49, 7.42, 3.86], "O50": [-0.4, 3.6, 3.17], "O51": [3.33, 2.16, 3.19], "O53": [0.13, 5.89, 1.64], "O58": [10.33, 1.08, 5.33], "O60": [8.64, 8.84, 4.92], "O62": [4.16, 3.46, 0.05], "O63": [7.04, 2.82, 0.53], "O67": [0.35, 1.32, 8.07], "O69": [9.91, 9.76, 2.45], "O70": [3.24, 6.26, 0.17], "O71": [10.0, 1.82, 0.26], "O73": [2.93, 10.19, 2.59], "O75": [8.42, 1.41, 2.83], "O79": [2.02, 1.15, 10.6], "O83": [0.62, 8.63, 4.3], "O84": [4.69, 8.41, 1.66], "O85": [7.04, 8.27, 7.12], "O86": [6.04, 3.01, 3.37], "O87": [7.14, 7.69, 2.16], "O89": [0.9, 3.71, -0.12], "Zn91": [9.99, 5.01, 3.85], "Zn94": [10.48, 3.0, 5.69], "Zn95": [0.43, 1.17, 0.92], "Zn96": [1.82, 5.07, 0.84], "Zn97": [8.54, 6.52, 1.54], "Zn99": [6.45, 8.81, 0.74], "Zn100": [7.44, 4.31, 9.47], "Zn102": [8.22, 1.24, 0.95], "Zn103": [10.14, 0.86, 3.39], "Mg106": [5.42, 6.87, 2.86]}}, {"charge": "0", "unpaired_electrons": 0, "carriers": "some spread over the cell", "bonds_of_the_added_Mg": "O at 1.95, O at 2.03, O at 2.09, O at 2.17, O at 2.17, O at 2.22 Å", "other_minima": [{"uncorrected_energy_over_this_in_hse06_ev": 0.22, "unpaired_electrons": 0}, {"uncorrected_energy_over_this_in_hse06_ev": 0.7, "unpaired_electrons": 2}], "unpaired_electrons_tried_in_either_method": [0, 2], "starts": {"HSE06": 3, "r²SCAN": 34}, "largest_force_ev_per_angstrom": 0.033, "relaxed_positions_of_atoms_that_moved_over_0.15_angstrom": {"Ga4": [4.76, 5.25, 0.18], "Ga7": [6.84, 3.92, 2.02], "Ga9": [9.55, 0.54, 6.87], "Ga10": [1.34, 3.02, 3.44], "Ga11": [10.05, 8.47, 3.72], "Ga13": [7.54, 7.57, 4.01], "Ga15": [8.82, 8.34, 6.73], "In17": [7.58, 2.19, 4.5], "In21": [10.21, 3.79, 1.09], "In22": [4.22, 4.07, 3.54], "In23": [0.93, 10.45, 9.07], "In25": [3.52, 0.97, 1.42], "O31": [6.18, 5.64, 10.12], "O33": [6.68, 5.97, 4.37], "O38": [8.87, 3.91, 5.06], "O42": [2.31, 4.6, 2.74], "O45": [9.14, 9.82, 7.79], "O46": [9.32, 6.82, 3.42], "O47": [5.32, 5.13, 1.99], "O48": [3.5, 7.42, 3.86], "O50": [-0.4, 3.61, 3.18], "O51": [3.31, 2.17, 3.2], "O53": [0.12, 5.89, 1.63], "O58": [10.32, 1.07, 5.33], "O60": [8.65, 8.84, 4.92], "O62": [4.17, 3.47, 0.04], "O63": [7.04, 2.82, 0.53], "O69": [9.89, 9.75, 2.45], "O70": [3.24, 6.27, 0.16], "O71": [10.0, 1.82, 0.26], "O73": [2.93, 10.18, 2.59], "O75": [8.41, 1.4, 2.83], "O79": [2.01, 1.14, 10.59], "O83": [0.62, 8.62, 4.3], "O84": [4.68, 8.42, 1.66], "O85": [7.04, 8.27, 7.11], "O86": [6.04, 3.01, 3.37], "O87": [7.13, 7.69, 2.15], "O89": [0.9, 3.72, -0.12], "Zn91": [9.99, 5.01, 3.85], "Zn94": [10.48, 3.0, 5.68], "Zn96": [1.82, 5.08, 0.84], "Zn97": [8.52, 6.51, 1.52], "Zn99": [6.44, 8.82, 0.74], "Zn100": [7.44, 4.3, 9.46], "Zn102": [8.22, 1.24, 0.94], "Zn103": [10.13, 0.84, 3.4], "Mg106": [5.41, 6.87, 2.86]}}]}